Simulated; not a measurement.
{"material": "amorphous Al₀.₇Si₀.₃O₁.₂N₀.₃ on monolayer WSe₂", "family": "amorphous insulators on monolayer channels", "design": {"channel": "WSe2", "host": "Al", "guest": "Si", "share": 0.3, "nitrogen": 0.2}, "what": "one cell of amorphous Al₀.₇Si₀.₃O₁.₂N₀.₃", "formula": "Al35N15O60Si15", "method": "Quenched from the melt with the learned potential PET-MAD, which also gave the vibrations, and relaxed with its cell in r²SCAN (our DFT code). The gap with vibrations is from one snapshot, so its difference from the gap at rest is noisy. A gap is at Γ. It passes over one filled level for every 20 anions, and up to as many empty ones that are spread over fewer than ten atoms. Our DFT code is version 0.2.0, and VASP is version 6.6.1, in our patched build r10. PET-MAD gives forces in two ways, as the gradient of its energy and by a quicker direct prediction, which needn't agree with it. This cell was quenched with the gradient, and the glasses in the method's own check against measurements with the direct forces. The optical permittivity is from r²SCAN in VASP.", "check_against_measurements": {"summary": "This method failed its check, against 20 barriers for holes by photoemission on MoS₂ and WS₂ of one or more layers. A change of insulator was 1.31 eV off (root mean square), where 0.5 was allowed and predicting no change gives 1.28. The values were 1.0 eV off, and the worst, one each of TiO₂ and ZnO, 2.5 eV. Three changes of channel on silica were 0.95 eV off, against 0.57. Six conduction edges by internal photoemission were from 0.4 eV too low to 1.4 eV too high. These figures are from before hydrogen was tethered to the anions in the melt. The channel's gap, which the barrier for electrons subtracts, is unchecked, as are the density, the permittivity and the bonds.", "properties": {}}, "caveats": ["By our own rule, a cell is partly crystallised if its cations' strongest Bragg peak is over half a perfect crystal's. Glassy ones have 0.15 to 0.4 of it, and some lie between.", "The hybrid's gaps of these glasses can miss those of real films by about 2 eV either way. Silica's is 9.9 eV against a measured 8.9 (Afanas'ev and Stesmans, 2000)."], "quench_ps": 14.1, "partly_crystallised": false, "density_g_cm3": 2.682, "optical_permittivity_zz": 2.734, "gap_ev": {"r2scan": 4.066, "hse06": 5.047, "dielectric_dependent_pbe0": 6.859, "dielectric_dependent_pbe0_with_vibrations": 6.684}, "cations": {"Al": {"anions_around": 4.371, "median_bond_angstrom": 1.826}, "Si": {"anions_around": 4.0, "median_bond_angstrom": 1.668}}, "largest_force_left_ev_angstrom": 0.028, "structure_from_learned_potential": {"lattice_angstrom": [[11.651, 0.0, 0.0], [0.0, 11.651, 0.0], [0.0, 0.0, 11.651]], "sites_fractional": [["Si", 0.3762, 0.5292, 0.3985], ["O", 0.2662, 0.9595, 0.1128], ["N", 0.3732, 0.4198, 0.8639], ["O", 0.6515, 0.9935, 0.3127], ["O", 0.476, 0.5449, 0.4968], ["O", 0.9304, 0.2473, 0.6231], ["O", 0.8697, 0.8189, 0.676], ["Si", 0.9783, 0.8764, 0.2126], ["N", 0.8378, 0.5312, 0.3054], ["O", 0.8231, 0.1409, 0.1672], ["O", 0.4412, 0.8707, 0.2666], ["N", 0.252, 0.0145, 0.3713], ["N", 0.1602, 0.1143, 0.9717], ["N", 0.1506, 0.3934, 0.9451], ["Al", 0.9715, 0.92, 0.6373], ["O", 0.4016, 0.1174, 0.9825], ["Al", 0.0691, 0.2445, 0.9715], ["Al", 0.7569, 0.0039, 0.2071], ["Si", 0.0688, 0.3783, 0.1914], ["Si", 0.7754, 0.6433, 0.3786], ["O", 0.0402, 0.2514, 0.1305], ["Al", 0.3414, 0.9852, 0.2393], ["Si", 0.0519, 0.4983, 0.9906], ["Al", 0.6475, 0.1727, 0.8362], ["Al", 0.4809, 0.4125, 0.1602], ["Si", 0.4191, 0.5482, 0.9239], ["Al", 0.2912, 0.3948, 0.0248], ["O", 0.7136, 0.7263, 0.2809], ["O", 0.3058, 0.1733, 0.7908], ["Al", 0.972, 0.1271, 0.2071], ["Al", 0.5397, 0.9091, 0.5438], ["Al", 0.8284, 0.3576, 0.9377], ["O", 0.3304, 0.6469, 0.8909], ["O", 0.7161, 0.2471, 0.9435], ["Si", 0.998, 0.367, 0.6595], ["Si", 0.1674, 0.1296, 0.3847], ["Al", 0.555, 0.1031, 0.3392], ["O", 0.5672, 0.8087, 0.4259], ["O", 0.5308, 0.2333, 0.7508], ["O", 0.3316, 0.112, 0.597], ["Al", 0.818, 0.144, 0.6259], ["O", 0.6598, 0.8577, 0.6301], ["Al", 0.4334, 0.1162, 0.7107], ["N", 0.0274, 0.419, 0.5251], ["Si", 0.6022, 0.5111, 0.5366], ["O", 0.2788, 0.9658, 0.8453], ["Al", 0.6441, 0.5444, 0.7961], ["N", 0.041, 0.9964, 0.1515], ["O", 0.5145, 0.9947, 0.6796], ["N", 0.0175, 0.1283, 0.3646], ["Al", 0.3034, 0.3343, 0.2567], ["Al", 0.6475, 0.9616, 0.753], ["O", 0.1862, 0.5398, 0.7108], ["Al", 0.0053, 0.2594, 0.4636], ["Al", 0.4574, 0.3692, 0.7348], ["O", 0.165, 0.7772, 0.7668], ["O", 0.6463, 0.3936, 0.4807], ["O", 0.943, 0.4731, 0.7215], ["O", 0.3675, 0.2955, 0.116], ["Al", 0.8081, 0.78, 0.8124], ["O", 0.4423, 0.1068, 0.2328], ["O", 0.2031, 0.4122, 0.17], ["Al", 0.8632, 0.5585, 0.8136], ["Al", 0.201, 0.647, 0.8209], ["O", 0.1072, 0.6259, 0.9543], ["O", 0.9394, 0.2614, 0.9079], ["O", 0.4046, 0.5067, 0.0616], ["O", 0.5756, 0.3042, 0.1192], ["Al", 0.6477, 0.9666, 0.997], ["Al", 0.2309, 0.4064, 0.7808], ["O", 0.6253, 0.097, 0.0894], ["O", 0.4966, 0.0416, 0.4621], ["O", 0.2597, 0.4877, 0.4616], ["O", 0.1215, 0.3129, 0.7142], ["O", 0.0657, 0.9708, 0.7404], ["Si", 0.0183, 0.7561, 0.4312], ["O", 0.0552, 0.7934, 0.3025], ["O", 0.328, 0.3456, 0.659], ["Al", 0.3492, 0.0082, 0.4899], ["O", 0.8475, 0.3093, 0.4186], ["Al", 0.0122, 0.7516, 0.9863], ["N", 0.6847, 0.8762, 0.1211], ["O", 0.7478, 0.4488, 0.844], ["Si", 0.1567, 0.9026, 0.8194], ["O", 0.7412, 0.0925, 0.7432], ["O", 0.5861, 0.0402, 0.8786], ["O", 0.105, 0.8813, 0.9565], ["Si", 0.145, 0.9927, 0.0556], ["O", 0.5682, 0.4743, 0.6786], ["Al", 0.6047, 0.8513, 0.2795], ["O", 0.0243, 0.8824, 0.4978], ["N", 0.9992, 0.4895, 0.1296], ["Al", 0.7492, 0.7311, 0.6082], ["N", 0.4176, 0.429, 0.3001], ["O", 0.8006, 0.3756, 0.1017], ["Al", 0.7134, 0.235, 0.1], ["O", 0.8933, 0.0301, 0.5633], ["O", 0.7079, 0.1847, 0.5386], ["N", 0.8754, 0.942, 0.2933], ["O", 0.3843, 0.8641, 0.5229], ["N", 0.7441, 0.652, 0.7474], ["O", 0.8791, 0.7216, 0.4419], ["O", 0.6412, 0.2263, 0.3311], ["O", 0.029, 0.3649, 0.3214], ["Al", 0.235, 0.2239, 0.6397], ["Al", 0.9418, 0.9982, 0.4206], ["O", 0.1471, 0.1965, 0.5148], ["Al", 0.4183, 0.7848, 0.3946], ["Al", 0.779, 0.7461, 0.135], ["O", 0.7771, 0.6011, 0.0917], ["Al", 0.1466, 0.5315, 0.5467], ["O", 0.9197, 0.7077, 0.8766], ["N", 0.9301, 0.7854, 0.1105], ["N", 0.7029, 0.6146, 0.5053], ["Si", 0.7101, 0.2783, 0.439], ["O", 0.7202, 0.8845, 0.8717], ["O", 0.3602, 0.6586, 0.3514], ["Si", 0.8484, 0.5016, 0.1562], ["Si", 0.2894, 0.0952, 0.9071], ["Al", 0.4796, 0.1742, 0.0986], ["O", 0.0908, 0.6611, 0.4958], ["O", 0.2205, 0.2298, 0.3081], ["Al", 0.924, 0.4427, 0.4001], ["O", 0.9274, 0.4882, 0.9326], ["O", 0.5483, 0.5816, 0.8999]]}, "structure_after_r2scan": {"lattice_angstrom": [[11.66, -0.082, -0.056], [-0.082, 11.544, -0.104], [-0.056, -0.104, 11.664]], "sites_fractional": [["Si", 0.3767, 0.5272, 0.3993], ["O", 0.2657, 0.9584, 0.1101], ["N", 0.3738, 0.4215, 0.8654], ["O", 0.6511, 0.9925, 0.3121], ["O", 0.4765, 0.5485, 0.4986], ["O", 0.9297, 0.2484, 0.6231], ["O", 0.8686, 0.82, 0.6765], ["Si", 0.9786, 0.8766, 0.2126], ["N", 0.8385, 0.5306, 0.3053], ["O", 0.823, 0.1395, 0.1677], ["O", 0.4389, 0.8682, 0.2634], ["N", 0.2509, 0.0132, 0.3689], ["N", 0.1607, 0.1164, 0.9733], ["N", 0.1512, 0.3951, 0.9461], ["Al", 0.9695, 0.9221, 0.6365], ["O", 0.4031, 0.1179, 0.9802], ["Al", 0.0683, 0.2452, 0.9707], ["Al", 0.7561, 0.0019, 0.2071], ["Si", 0.07, 0.3806, 0.1927], ["Si", 0.7757, 0.6437, 0.3784], ["O", 0.0386, 0.253, 0.1293], ["Al", 0.3406, 0.9838, 0.2378], ["Si", 0.0534, 0.4996, 0.9923], ["Al", 0.645, 0.1715, 0.8371], ["Al", 0.4818, 0.4117, 0.1616], ["Si", 0.4215, 0.5509, 0.9273], ["Al", 0.2917, 0.3969, 0.0261], ["O", 0.7125, 0.7242, 0.2805], ["O", 0.3028, 0.1745, 0.7914], ["Al", 0.9719, 0.1293, 0.2059], ["Al", 0.5377, 0.908, 0.5427], ["Al", 0.8293, 0.3563, 0.9377], ["O", 0.3325, 0.6497, 0.8961], ["O", 0.7168, 0.2449, 0.9453], ["Si", 0.9996, 0.3687, 0.6601], ["Si", 0.1667, 0.1285, 0.3819], ["Al", 0.5547, 0.1018, 0.3392], ["O", 0.5652, 0.8079, 0.4229], ["O", 0.5283, 0.2326, 0.754], ["O", 0.3287, 0.1086, 0.5985], ["Al", 0.8159, 0.1447, 0.6266], ["O", 0.6564, 0.856, 0.6299], ["Al", 0.4298, 0.1136, 0.713], ["N", 0.0288, 0.4204, 0.5266], ["Si", 0.6018, 0.5115, 0.5374], ["O", 0.2779, 0.966, 0.8458], ["Al", 0.645, 0.5434, 0.7982], ["N", 0.0414, 0.9981, 0.1519], ["O", 0.5121, 0.9933, 0.6791], ["N", 0.0162, 0.1289, 0.3638], ["Al", 0.3039, 0.3321, 0.2555], ["Al", 0.6451, 0.9598, 0.7531], ["O", 0.1899, 0.5409, 0.7116], ["Al", 0.0075, 0.2621, 0.4614], ["Al", 0.4573, 0.3693, 0.7364], ["O", 0.164, 0.7762, 0.7671], ["O", 0.6433, 0.3929, 0.4801], ["O", 0.9455, 0.4756, 0.7228], ["O", 0.3683, 0.2962, 0.1149], ["Al", 0.8102, 0.7811, 0.8132], ["O", 0.4423, 0.1064, 0.232], ["O", 0.2049, 0.4133, 0.1721], ["Al", 0.8638, 0.5586, 0.815], ["Al", 0.2031, 0.6485, 0.8243], ["O", 0.1085, 0.6284, 0.9556], ["O", 0.9394, 0.2603, 0.905], ["O", 0.4083, 0.5091, 0.0644], ["O", 0.5771, 0.3046, 0.1198], ["Al", 0.6463, 0.9631, 0.9967], ["Al", 0.2333, 0.4073, 0.7801], ["O", 0.6244, 0.0948, 0.0894], ["O", 0.4951, 0.0414, 0.4611], ["O", 0.2606, 0.4859, 0.4624], ["O", 0.1224, 0.313, 0.7137], ["O", 0.0648, 0.9724, 0.7412], ["Si", 0.0212, 0.7576, 0.4298], ["O", 0.0574, 0.7956, 0.3019], ["O", 0.3289, 0.3455, 0.6586], ["Al", 0.3477, 0.0067, 0.4884], ["O", 0.8475, 0.3114, 0.4197], ["Al", 0.0126, 0.752, 0.9868], ["N", 0.6825, 0.8726, 0.1202], ["O", 0.7478, 0.4467, 0.8441], ["Si", 0.1545, 0.9032, 0.8196], ["O", 0.738, 0.0931, 0.7423], ["O", 0.5845, 0.0371, 0.8789], ["O", 0.1026, 0.8834, 0.9555], ["Si", 0.1446, 0.9951, 0.0563], ["O", 0.5679, 0.4738, 0.6787], ["Al", 0.603, 0.8487, 0.277], ["O", 0.0253, 0.8854, 0.4985], ["N", 0.0022, 0.4924, 0.1314], ["Al", 0.747, 0.7306, 0.6109], ["N", 0.4203, 0.4259, 0.3022], ["O", 0.8044, 0.3734, 0.1018], ["Al", 0.7139, 0.2341, 0.1012], ["O", 0.8902, 0.03, 0.5625], ["O", 0.7071, 0.1855, 0.5381], ["N", 0.8745, 0.9396, 0.2925], ["O", 0.3824, 0.862, 0.5195], ["N", 0.7443, 0.651, 0.7484], ["O", 0.8827, 0.7221, 0.4392], ["O", 0.6432, 0.2251, 0.3294], ["O", 0.0283, 0.3667, 0.3216], ["Al", 0.2346, 0.2231, 0.6389], ["Al", 0.9401, 0.9986, 0.4207], ["O", 0.149, 0.1982, 0.512], ["Al", 0.4166, 0.7832, 0.3906], ["Al", 0.7785, 0.7449, 0.1355], ["O", 0.7769, 0.598, 0.0919], ["Al", 0.1492, 0.5333, 0.5468], ["O", 0.9213, 0.7077, 0.8752], ["N", 0.9297, 0.7841, 0.11], ["N", 0.7047, 0.6143, 0.5049], ["Si", 0.7105, 0.2788, 0.4393], ["O", 0.7214, 0.8854, 0.8717], ["O", 0.3585, 0.6545, 0.348], ["Si", 0.8508, 0.5018, 0.1569], ["Si", 0.2882, 0.0974, 0.9074], ["Al", 0.481, 0.173, 0.0987], ["O", 0.0941, 0.6627, 0.4936], ["O", 0.2172, 0.2275, 0.3023], ["Al", 0.9252, 0.4457, 0.4021], ["O", 0.9281, 0.4888, 0.9344], ["O", 0.5507, 0.5845, 0.9018]]}, "run_times": ["r²SCAN and HSE06 on the channel in our DFT code, 2 runs (3 to 12 atoms): 24 to 45 s each on 16 vCPUs (AMD EPYC, Intel Xeon).", "melt and quench of the film with PET-MAD, 16 runs (162 atoms): 1,344 to 4,142 s each on 4 vCPUs (AMD EPYC, Intel Xeon).", "relaxation of the sheet on the film with PET-MAD and D3, 16 runs (198 atoms): 381 to 976 s each on 4 vCPUs (AMD EPYC).", "r²SCAN+rVV10 relaxation of the stack in our DFT code, 16 runs (198 atoms): 73 to 324 s each on 16 vCPUs (AMD EPYC, Intel Xeon).", "melt, quench and vibrations of the glass with PET-MAD, on its energy's gradient, 6 runs (125 atoms): 3,963 to 4,292 s each on 4 vCPUs (AMD EPYC).", "r²SCAN relaxation of the glass in our DFT code, 6 runs (125 atoms): 87 to 322 s each on 16 vCPUs (AMD EPYC).", "levels of the glass in our DFT code, once with HSE06 and twice with dielectric-dependent PBE0, 6 runs (125 atoms): 143 to 251 s each on 16 vCPUs (AMD EPYC, Intel Xeon)."]}